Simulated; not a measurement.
{"formula": "C5H5CdIN6O", "space_group": "P2_1/c", "property": "refractive index and optical absorption", "method": {"name": "r²SCAN+rVV10 by independent particles, moved to HSE06's gap, without excitons, local fields, phonons or spin–orbit coupling", "program": "dft", "known_error": "In our tests on 54 crystals with direct gaps over 1.2 eV, it missed the refractive index measured below the gap by 3% on average, while Abbe numbers were about a quarter too high, and absorption near the edge was often only half the measured."}, "notes": ["Local fields would lower the index and the absorption most for light polarised perpendicular to its layers. In our tests on four layered semiconductors, that index less the one within the layers was 0.2 to 0.6 too high, so a large birefringence may be half the real one, and a small one many times too small or of the wrong sign. If p, d or f levels of I form a band edge, spin–orbit coupling mixes them, which can brighten a weak or forbidden transition, though not one that parity forbids, and can shrink the spread between polarisations.", "The onsets share the error of HSE06's gap. In our tests on 150 semiconductors to which it gave 1 to 4 eV, HSE06 missed the measured gap by 0.3 eV on average, and was up to about 1 eV too narrow in ionic ones.", "The remaining notes are on the crystal's structure and ground state.", "The gap in r²SCAN+rVV10 is typically 20 to 30% too narrow, by our tests.", "With spin–orbit coupling a gap in r²SCAN+rVV10 is usually too narrow, so it needn't be nearer the real one than the gap without."], "caution": "Some of these results are doubtful; see the notes after them.", "values": {"refractive_index_at_long_wavelengths": 1.77, "electronic_permittivity": 3.14, "refractive_index_at_589_nm": 1.83, "refractive_index_at_589_nm_by_polarisation": {"along b": 1.72, "at 26° from a": 1.75, "at 49° from c": 2.0}, "birefringence_at_long_wavelengths": 0.233, "birefringence_at_589_nm": 0.272, "abbe_number": 18, "onset_of_direct_absorption_at_1_per_μm_eV": 3.48, "onset_above_band_gap_eV": 0.1, "onset_of_direct_absorption_at_10_per_μm_eV": 3.67, "direct_absorption_at_589_nm_per_μm": 0, "efficiency_of_an_ideal_solar_cell_0.5_μm_thick_by_direct_absorption_percent": 1.4}, "structure": {"cell": {"a": 7.173, "b": 10.095, "c": 15.936, "beta": 112.76}, "sites": [["Cd", "4e", 0.2431, 0.0555, 0.1474], ["C", "4e", 0.0912, 0.745, 0.3234], ["C", "4e", 0.09, 0.1705, 0.8483], ["C", "4e", 0.1794, 0.659, 0.7878], ["C", "4e", 0.1835, 0.239, 0.3114], ["C", "4e", 0.1954, 0.689, 0.4133], ["O", "4e", 0.283, 0.2509, 0.0774], ["N", "4e", 0.0888, 0.618, 0.7023], ["N", "4e", 0.0931, 0.1973, 0.2262], ["N", "4e", 0.1098, 0.6046, 0.4518], ["N", "4e", 0.2578, 0.573, 0.5307], ["N", "4e", 0.3901, 0.709, 0.4664], ["N", "4e", 0.4253, 0.6349, 0.5395], ["H", "4e", 0.1613, 0.1394, 0.9185], ["H", "4e", 0.2982, 0.1696, 0.6141], ["H", "4e", 0.325, 0.6156, 0.8282], ["H", "4e", 0.3337, 0.2014, 0.3506], ["H", "4e", 0.4042, 0.2472, 0.0619], ["I", "4e", 0.3667, 0.5428, 0.2132]], "relaxed_in": "r²SCAN+rVV10", "starting_structure": "a measured one from the Crystallography Open Database"}, "ground_state": {"method": "r²SCAN+rVV10", "program": "dft", "energy_above_hull_meV_per_atom": 234, "magnetic_order": "none"}, "notes_on_the_results": {"notes": ["Every transition is moved up by 0.80 eV, which makes the least direct gap 3.38 eV, as in HSE06. That is also its band gap.", "The transition across r²SCAN+rVV10's least direct gap, at Γ, is forbidden or nearly so: its Kane energy 2|p|²/m is under 0.01 eV. The first transition at that point whose mean Kane energy is 1 eV or more lies 0.97 eV higher.", "Some polarisation reaches 1 per μm at 3.46 eV, and at 3.59 eV all of them do, a spread of 0.13 eV. The first polarisation lies at 12° from a and the last along c, 78° apart.", "Up to 10 eV, the mean ε₂, smoothed by 0.1 eV, has 7 peaks, of which the lowest in energy and the most prominent are 0.64 at 3.7 eV, 3.6 at 4.5 eV, 2.2 at 5.3 eV and 3.7 at 6.9 eV.", "Spin–orbit coupling, which is left out, narrows the least direct gap by 0.22 eV, and may move the onsets by as much.", "The remaining notes are on the crystal's structure and ground state.", "The ground state's band edges weren't searched for again with spin–orbit coupling, so its gap with that may be too wide."]}, "run_times": {"this_property": ["HSE06 single point with band energies (76 atoms, 6 k-points, bands at 6 k-points): 54 s on 32 vCPUs (AMD EPYC).", "r²SCAN+rVV10 single point with independent-particle optics (76 atoms, 16 k-points, 422 bands, k·p interpolation between the k-points): 85 s on 16 vCPUs (AMD EPYC).", "r²SCAN+rVV10 single point with independent-particle optics (76 atoms, 16 k-points, 1 k-point for the optics, 118 empty bands): 66 s on 16 vCPUs (AMD EPYC).", "Together these used 69 vCPU-minutes."]}}